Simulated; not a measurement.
{"formula": "HgGaSBr", "space_group": "P3m1", "property": "band gap", "method": {"name": "HSE06, without phonons or spin–orbit coupling, but for the values that name the coupling", "program": "dft", "known_error": "In our tests on 150 semiconductors to which it gave 1 to 4 eV, HSE06 missed the measured gap by 0.3 eV on average, and was up to about 1 eV too narrow in ionic ones."}, "notes": ["HSE06's band edges were sought on its k-mesh, at points where the ground state's bands lie at or near their edges, and where its own levels pointed to a narrower gap. So a place that symmetry doesn't fix is usually taken from those bands, and is only rough.", "The change that spin–orbit coupling makes to the gap is from HSE06 made self-consistent with it.", "Coordinates of k are in the reciprocal axes of the conventional cell."], "caution": "The crystal's structure or ground state is in some doubt; see the notes after the results.", "structure": {"cell": {"a": 3.641, "c": 9.265}, "sites": [["Hg", "1a", 0, 0, 0], ["Ga", "1b", "1/3", "2/3", 0.4375], ["S", "1c", "2/3", "1/3", 0.3293], ["Br", "1b", "1/3", "2/3", 0.682]], "relaxed_in": "r²SCAN+rVV10", "starting_structure": "a calculated one from the Alexandria database"}, "values": {"band_gap_eV": 1.32, "gap_type": "indirect", "valence_top_at": "near k = (0.32, 0.34, 0.5)", "conduction_bottom_at": "A", "least_direct_gap_eV": 2.25, "least_direct_gap_at": "M", "band_gap_with_spin_orbit_eV": 1.31, "least_direct_gap_with_spin_orbit_eV": 2.22}, "ground_state": {"method": "r²SCAN+rVV10", "program": "dft", "energy_above_hull_meV_per_atom": 64, "band_gap_eV": 1.13, "band_gap_with_spin_orbit_eV": 1.12, "magnetic_order": "none"}, "notes_on_the_results": {"notes": ["The remaining notes are on the crystal's structure and ground state.", "The crystal's relaxation moved far from the starting structure.", "The crystal's relaxation began in space group Cm with 4 atoms in the primitive cell, and ended within 0.03 Å of the higher symmetry of space group P3m1."]}, "run_times": {"this_property": ["HSE06 single point with band energies, 2 runs (4 atoms): 11 s (30 k-points, bands at 3 k-points) and 27 s (144 k-points, bands at 4 k-points) on 16 vCPUs (Intel Xeon).", "HSE06+SOC single point with band energies (4 atoms, 30 k-points, bands at 3 k-points): 40 s on 16 vCPUs (AMD EPYC).", "Together these used 21 vCPU-minutes."]}}